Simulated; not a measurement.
{"formula": "Cs2AgVSe4", "space_group": "Fddd", "property": "effective masses", "method": {"name": "r²SCAN+rVV10 without spin–orbit coupling or phonons, as the bare bands' conductivity masses, averaged over each edge's carriers at 300 K", "program": "The DFT code and BoltzTraP2 26.3.1"}, "notes": ["A carrier's mass is the harmonic mean over directions.", "The distance to the next band is the least at one k-point, among the states within 0.1 eV of the edge.", "Coordinates of k are in the reciprocal axes of the conventional cell.", "The remaining notes are on the crystal's structure and ground state.", "r²SCAN+rVV10 puts Cu's and Ag's filled d levels too high, so such a compound's gap is typically 0.6 to 1.1 eV too narrow, and can close."], "caution": "Some of these results are doubtful; see the notes after them.", "structure": {"origin_choice": 2, "cell": {"a": 5.996, "b": 14.317, "c": 24.675}, "sites": [["Cs", "16g", 0.125, 0.125, 0.4434], ["Ag", "8a", 0.125, 0.125, 0.125], ["V", "8b", 0.125, 0.125, 0.625], ["Se", "32h", 0.0846, 0.2798, 0.9304]], "relaxed_in": "r²SCAN+rVV10", "starting_structure": "a calculated one, made by putting other elements into a structure from the Materials Project or the Crystallography Open Database and relaxing it with the learned potential PET-OMat"}, "values": {"electron_mass_mₑ": 4.5, "electron_masses_by_direction_mₑ": {"along a": 2.9, "along b": 5.7, "along c": 6.4}, "electron_density_of_states_mass_mₑ": 6.9, "effective_density_of_conduction_states_at_300_K_per_cm3": 4.5e+20, "conduction_bottom_at": "Γ", "distance_to_the_next_conduction_band_eV": 0.0, "hole_mass_mₑ": 1.5, "hole_masses_by_direction_mₑ": {"along a": 0.68, "along b": 2.0, "along c": 12}, "hole_density_of_states_mass_mₑ": 3.3, "effective_density_of_valence_states_at_300_K_per_cm3": 1.5e+20, "valence_top_at": "near k = (0.51, 0, 0.05)", "distance_to_the_next_valence_band_eV": 0.0}, "ground_state": {"method": "r²SCAN+rVV10", "program": "dft", "energy_above_hull_meV_per_atom": 0, "magnetic_order": "none"}, "notes_on_the_results": {"notes": ["HSE06 puts the conduction bottom near k = (0, 0.67, 0), so the electrons' masses may differ from these."], "on_the_method": {"known_error": "We have no test on bands as narrow as its electrons', whose masses depend strongly on the functional, and whose real carriers often hop as small polarons, while in our tests the holes' masses of nine semiconductors were 13% off HSE06's."}}, "run_times": {"this_property": ["r²SCAN+rVV10 single point with band energies, 5 runs (16 atoms, 20 k-points): from 17 s (bands at 37 k-points) to 70 s (bands at 320 k-points) on 16 vCPUs (Intel Xeon), summing to 4.0 min.", "r²SCAN+rVV10 single point with band energies (16 atoms, 20 k-points, bands at 1 k-point): 20 s on 4 vCPUs (Intel Xeon).", "BoltzTraP2, band interpolation and Boltzmann transport (16 atoms, 11 bands, 428 irreducible k-points): 6 s on 4 vCPUs (AMD EPYC).", "Together these used 66 vCPU-minutes."]}}